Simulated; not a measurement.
{"formula": "AlVO4", "space_group": "I-4", "property": "Seebeck coefficient against doping and temperature", "of": {"carriers": "electrons"}, "method": {"name": "Boltzmann equation at a constant relaxation time, on HSE06's bands with spin–orbit coupling, as our own script fitted them to its levels and r²SCAN's", "program": "The DFT code and BoltzTraP2 26.3.1", "known_error": "In our only tests with gaps over 1 eV in r²SCAN, on three oxides and TiCoSb, whose gaps reach 2.2 eV, it fell short of all 14 measured coefficients, typically by a third."}, "notes": ["BoltzTraP2 interpolated the bands from 211 k-points that symmetry leaves distinct, and misses further points near the edges by about 1 meV.", "Each mass is that of one parabolic band with as many electrons and the same conductivity or Seebeck coefficient.", "The values without an axis are for grains of all orientations side by side.", "While one sign of carrier conducts, the coefficient depends on how the relaxation time changes with energy, and not on its length. The second set of values has scattering in proportion to the density of states, which in doped crystals missed measurements by more, nearly always falling short, and sometimes had the wrong sign.", "Doping only moves the Fermi level in the static crystal's bands, which is crude at 10²¹ per cm³. Phonon drag and polarons are left out, and whether the crystal can be so doped or so heated isn't calculated.", "The remaining notes are on the crystal's structure and ground state.", "In our tests on thirteen oxides of pentavalent V, the gap in r²SCAN was from 13% narrower than the measured one to 30% wider, and more often wider."], "caution": "Some of these results are doubtful; see the notes after them.", "structure": {"cell": {"a": 5.547, "c": 7.937}, "sites": [["Al", "2a", 0, 0, 0], ["V", "2c", 0, 0.5, 0.25], ["O", "8g", 0.0438, 0.2536, 0.1267]], "relaxed_in": "r²SCAN", "starting_structure": "a calculated one from the Open Quantum Materials Database"}, "values": {"net_doping_per_cm3": [1e+18, 1e+19, 1e+20, 1e+21], "seebeck_coefficient_microvolt_per_K": {"300 K": [-761, -563, -366, -178], "600 K": [-824, -625, -427, -229], "900 K": [-849, -651, -452, -253]}, "seebeck_coefficient_with_scattering_by_density_of_states_microvolt_per_K": {"300 K": [-675, -477, -285, -126], "600 K": [-782, -584, -386, -196], "900 K": [-829, -630, -432, -237]}, "seebeck_coefficient_by_axis_microvolt_per_K": {"a": {"300 K": [-757, -559, -362, -177], "600 K": [-826, -627, -429, -232], "900 K": [-854, -655, -457, -258]}, "c": {"300 K": [-768, -570, -373, -181], "600 K": [-821, -623, -424, -225], "900 K": [-842, -643, -445, -244]}}, "conductivity_over_relaxation_time_1e18_per_ohm_m_s": {"300 K": [0.0068, 0.068, 0.67, 6.4], "600 K": [0.0052, 0.052, 0.52, 4.9], "900 K": [0.004, 0.04, 0.4, 3.9]}, "conductivity_over_relaxation_time_by_axis_1e18_per_ohm_m_s": {"a": {"300 K": [0.0061, 0.061, 0.6, 5.6], "600 K": [0.0046, 0.046, 0.46, 4.4], "900 K": [0.0037, 0.037, 0.37, 3.5]}, "c": {"300 K": [0.0081, 0.081, 0.81, 7.9], "600 K": [0.0063, 0.063, 0.63, 6.0], "900 K": [0.0048, 0.048, 0.48, 4.6]}}, "fermi_level_above_the_conduction_band_bottom_eV": {"300 K": [-0.16, -0.1, -0.04, 0.03], "600 K": [-0.38, -0.26, -0.14, -0.02], "900 K": [-0.62, -0.44, -0.27, -0.08]}, "conductivity_mass_in_electron_masses": {"300 K": [4.2, 4.2, 4.2, 4.4], "600 K": [5.4, 5.4, 5.5, 5.7], "900 K": [7.0, 7.0, 7.0, 7.3]}, "seebeck_mass_in_electron_masses": {"300 K": [8.0, 8.0, 8.0, 7.9], "600 K": [6.4, 6.4, 6.4, 6.1], "900 K": [5.2, 5.2, 5.2, 5.0]}, "highest_power_factor_over_relaxation_time_1e10_W_per_m_K2_s": {"300 K": 20, "600 K": 26, "900 K": 25}, "doping_at_that_power_factor_per_cm3": {"300 K": 1e+21, "600 K": 1e+21, "900 K": 1e+21}, "seebeck_coefficient_at_that_power_factor_microvolt_per_K": {"300 K": -178, "600 K": -229, "900 K": -253}, "gap_of_these_bands_eV": 5.01}, "ground_state": {"method": "r²SCAN", "program": "dft", "energy_above_hull_meV_per_atom": 40, "magnetic_order": "none"}, "notes_on_the_results": {"notes": ["The bands are r²SCAN's, corrected by a fit to HSE06's own levels at 62 k-points. Near the edges the fit misses a point that is left out of it by about 1 meV, on average.", "The bands have a gap of 5.01 eV, against a gap of 3.82 eV in r²SCAN with spin–orbit coupling.", "Within 0.3 eV of their bottom, the conduction bands have minima at the zone-boundary point k = (0, 0, 1) (one valley), at the zone-boundary point k = (0.5, 0.5, 0) (2 valleys, 0.02 eV higher) and at Γ (one valley, 0.21 eV higher). Here k is in the reciprocal axes of the conventional cell. Valleys with a barrier of under 15 meV between them count as one.", "The highest power factor is sought among the dopings of 10¹⁷ to 10²¹ per cm³ that give the coefficient the carriers' own sign, and leave the Fermi level within 0.5 eV of the gap. At 300, 600 and 900 K it is still rising at one of those limits.", "The remaining notes are on the crystal's structure and ground state.", "The crystal's relaxation moved far from the starting structure.", "The crystal lies 40 meV per atom above another structure of this formula, one from the Materials Project in space group P-1."]}, "run_times": {"this_property": ["r²SCAN+SOC single point with band energies, 2 runs (6 atoms, 4×4×4 k-mesh): 5 s (bands at 48 k-points) and 18 s (bands at 188 k-points) on 16 vCPUs.", "r²SCAN+SOC single point with band energies, 2 runs (6 atoms, 4×4×4 k-mesh): 8 s (bands at 14 k-points) and 19 s (bands at 15 k-points) on 4 vCPUs (Intel Xeon).", "Gaussian-process model of a hybrid's correction to the bands, 3 runs: 1 to 3 s each on 4 vCPUs (AMD EPYC), summing to 6 s.", "HSE06+SOC single point with band energies, 2 runs (6 atoms, 4×4×4 k-mesh, light settings): 55 s (bands at 20 k-points) and 79 s (bands at 28 k-points) on 16 vCPUs (Intel Xeon).", "BoltzTraP2, band interpolation and Boltzmann transport (6 atoms, 12 bands, 211 irreducible k-points): 9 s on 4 vCPUs (AMD EPYC).", "BoltzTraP2, band interpolation and search for valleys (6 atoms, 12 bands, 211 irreducible k-points): 3 s on 4 vCPUs (AMD EPYC).", "Together these used 45 vCPU-minutes."]}}